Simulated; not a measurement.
{"formula": "VWRh6", "space_group": "P-6m2", "property": "orbital make-up of the electronic states", "method": {"name": "r²SCAN, with Löwdin's projections of the states", "program": "our DFT code", "known_error": "In our tests on 61 crystals, our DFT code and VASP agreed within 0.05 eV on a centre and 1 point on a share nine times in ten, but another choice of orbitals often changes a share by 10 to 60% of itself, and typically moves a centre by 0.1 eV, or by 0.3 for an early metal's d and 0.7 for a metal's p."}, "notes": ["Our DFT code projects the states on free atoms' orbitals, made orthogonal by Löwdin's method, and our own script averages over energy, so counts and shares are approximate.", "A shell's centre is the mean energy of the middle 80% of its filled states, over all its element's atoms, and its marks are the means around their 10% and 90% points. Its count includes its share of the bonds, so a formally empty shell has one too.", "Energies are from the Fermi level, and states are counted down to −12 eV, or −17 for V 3d and W 5d. A shell may have gaps between its marks, so its centre is a mean and needn't be a level. Weight in a distant band can pull a mark far out, and the centre too.", "Densities of states are of both spins, and are converged to about 5%, except beside narrow peaks and in dips. Those at the Fermi level are averaged over about 0.1 eV, so beside a steep edge they take in its tail.", "The rest of the states lies in shells that aren't named, such as most elements' outer s, or in no orbital, as between the atoms. Most metals' empty p shells aren't projected on, so their neighbours' counts and shares take in part of that weight.", "These states are calculated without spin–orbit coupling, which would split W 5d."], "structure": {"cell": {"a": 5.427, "c": 4.31}, "sites": [["V", "1a", 0, 0, 0], ["W", "1d", "1/3", "2/3", 0.5], ["Rh", "3j", 0.5005, 0.4995, 0], ["Rh", "3k", 0.8345, 0.1655, 0.5]], "relaxed_in": "r²SCAN", "starting_structure": "a calculated one from the Open Quantum Materials Database"}, "values": {"filled_shells": {"V 3d": {"electrons_per_atom": 3.8, "centre_eV": -2.28, "lower_mark_eV": -5.1, "upper_mark_eV": -0.6}, "W 5d": {"electrons_per_atom": 4.7, "centre_eV": -3.54, "lower_mark_eV": -5.9, "upper_mark_eV": -0.9}, "Rh 4d": {"electrons_per_atom": 8.2, "centre_eV": -3.35, "lower_mark_eV": -5.6, "upper_mark_eV": -1.1}}, "states_at_the_fermi_level_per_eV_per_atom": 0.59, "mean_states_per_eV_per_atom_in_ranges_from_the_fermi_level": {"−1.5 to 0 eV": 0.93, "−0.3 to 0 eV": 0.57, "0 to 0.3 eV": 0.73, "0 to 1.5 eV": 1.11}, "shares_at_the_fermi_level_percent": {"Rh 4d": 77, "V 3d": 10, "W 5d": 6, "the rest": 8}, "states_at_the_fermi_level_per_eV_per_atom_of_its_element": {"V 3d": 0.46, "W 5d": 0.27, "Rh 4d": 0.61}}, "ground_state": {"method": "r²SCAN", "program": "our DFT code", "energy_above_hull_meV_per_atom": 0, "magnetic_order": "none"}, "notes_on_the_results": {"notes": ["Within 1.5 eV of the Fermi level the density of states, per eV and atom and averaged over about 0.1 eV, is highest (1.43) at +1.40 eV. Within 1.5 eV of the Fermi level it is lowest (0.55) at −0.25 eV."]}, "run_times": {"this_property": ["Our DFT code, r²SCAN single point with density of states (8 atoms, 8×8×8 k-mesh, 2,940-point k-mesh for the density of states): 67 s on 4 vCPUs (Intel Xeon)."]}}